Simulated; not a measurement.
{"formula": "Sc5IrPt4", "space_group": "P4/mmm", "property": "orbital make-up of the electronic states", "method": {"name": "r²SCAN, with Löwdin's projections of the states", "program": "our DFT code", "known_error": "In our tests on 61 crystals, our DFT code and VASP agreed within 0.05 eV on a centre and 1 point on a share nine times in ten, but another choice of orbitals often changes a share by 10 to 60% of itself, and typically moves a centre by 0.1 eV, or by 0.3 for an early metal's d and 0.7 for a metal's p."}, "notes": ["Our DFT code projects the states on free atoms' orbitals, made orthogonal by Löwdin's method, and our own script averages over energy, so counts and shares are approximate.", "A shell's centre is the mean energy of the middle 80% of its filled states, over all its element's atoms, and its marks are the means around their 10% and 90% points. Its count includes its share of the bonds, so a formally empty shell has one too.", "Energies are from the Fermi level, and states are counted down to −12 eV, or −17 for Sc 3d. A shell may have gaps between its marks, so its centre is a mean and needn't be a level. Weight in a distant band can pull a mark far out, and the centre too.", "Densities of states are of both spins, and are converged to about 5%, except beside narrow peaks and in dips. Those at the Fermi level are averaged over about 0.1 eV, so beside a steep edge they take in its tail.", "The rest of the states lies in shells that aren't named, such as most elements' outer s, or in no orbital, as between the atoms. Most metals' empty p shells aren't projected on, so their neighbours' counts and shares take in part of that weight.", "The d shell of Sc is wide enough to take in part of the neighbours' states, so its weight in the filled states and at the Fermi level can be too high.", "These states are calculated without spin–orbit coupling, which would split Ir 5d and Pt 5d."], "caution": "The crystal's structure or ground state is in some doubt; see the notes after the results.", "values": {"filled_shells": {"Sc 3d": {"electrons_per_atom": 1.8, "centre_eV": -3.13, "lower_mark_eV": -5.3, "upper_mark_eV": -0.5}, "Ir 5d": {"electrons_per_atom": 8.1, "centre_eV": -3.12, "lower_mark_eV": -4.5, "upper_mark_eV": -1.9}, "Pt 5d": {"electrons_per_atom": 9.0, "centre_eV": -3.85, "lower_mark_eV": -5.0, "upper_mark_eV": -2.3}}, "states_at_the_fermi_level_per_eV_per_atom": 0.49, "mean_states_per_eV_per_atom_in_ranges_from_the_fermi_level": {"−1.5 to 0 eV": 0.39, "−0.3 to 0 eV": 0.47, "0 to 0.3 eV": 0.54, "0 to 1.5 eV": 0.96}, "shares_at_the_fermi_level_percent": {"Sc 3d": 42, "Pt 5d": 19, "Ir 5d": 9, "the rest": 30}, "states_at_the_fermi_level_per_eV_per_atom_of_its_element": {"Sc 3d": 0.41, "Ir 5d": 0.42, "Pt 5d": 0.23}}, "structure": {"cell": {"a": 3.26, "c": 16.455}, "sites": [["Sc", "1a", 0, 0, 0], ["Sc", "2g", 0, 0, 0.2022], ["Sc", "2g", 0, 0, 0.4028], ["Ir", "1d", 0.5, 0.5, 0.5], ["Pt", "2h", 0.5, 0.5, 0.1015], ["Pt", "2h", 0.5, 0.5, 0.3024]], "relaxed_in": "r²SCAN", "starting_structure": "a calculated one from the Alexandria database"}, "ground_state": {"method": "r²SCAN", "program": "our DFT code", "energy_above_hull_meV_per_atom": 17, "magnetic_order": "ferromagnetic", "kind_of_order_is_decided_in_this_method": false}, "notes_on_the_results": {"notes": ["Within 1.5 eV of the Fermi level the density of states, per eV and atom and averaged over about 0.1 eV, is highest (1.57) at +1.45 eV. Within 1.5 eV of the Fermi level it is lowest (0.32) at −0.95 eV.", "The remaining notes are on the crystal's structure and ground state.", "The magnetic order is undecided, since the lowest states are too close to rank with confidence. DFT often gives a metal weak moments that the real one lacks, so this one's may not be real."]}, "run_times": {"this_property": ["Our DFT code, r²SCAN single point with density of states, 3 runs (10 atoms, 1,600-point k-mesh for the density of states, spin-polarised): from 38 s (363 k-points) to 70 s (1,024 k-points) on 16 vCPUs (AMD EPYC), summing to 2.5 min."]}}